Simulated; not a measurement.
{"material": "amorphous Hf₈₁Mg₁₉ oxynitride with 39% N", "family": "amorphous high-κ oxides", "design": {"base": "Hf", "second": "Mg", "second_percent": 19, "third": null, "third_percent": 0, "fourth": null, "fourth_percent": 0, "nitrogen": 39}, "nominal_atomic_percent": {"Hf": 32.21, "Mg": 7.56, "N": 23.49, "O": 36.74}, "method": "One cell of this glass, which learned potentials quenched from the melt and DFT then relaxed. One cell's values scatter about the glass's. Springs kept the hot anions from pairing. So fast a quench leaves more disorder than a real glass has, and the composition may really crystallise or unmix. VASP then calculated the cells in r²SCAN+rVV10 at one k-point, without spin. A cell counts as relaxed if no force is over 0.15 eV/Å. A learned potential proposes how the ions follow a strain or a field, and directions in which it slides are pinned. That can leave one cell's modulus a fifth too high. The moduli are Voigt's averages, an upper bound. Neighbours are counted within 1.32 times the cation's usual distance to its three nearest anions, and their means are over the cations. The mean bond length averages each kind of bond's median. The formation energy is from the elements' crystals and molecules, whose runs had their own cutoff and k-meshes, with no correction. The electrons' responses are plain r²SCAN's. The spectrum is of independent electrons on a finer mesh, with the empty bands raised by HSE06's shift. Tauc's line is fitted where α is 30,000 to 200,000 per cm, and no gap is given where it ends well below the cells' lowest transitions. The index is at 633 nm, from ε∞ in a finite field, with that spectrum's dispersion.", "check_against_measurements": {"summary": "Against measurements on dense films and bulk glasses of oxides and oxynitrides, this method's mean error, and its root-mean-square error in a change, were: density 1% low and 5% (45 cases); Young's modulus 18% low and 21% (29 cases); index 1% high and 3% (34 cases); dielectric constant κ 3% low and 37% (76 cases); Tauc gap 13% low and 23% (31 cases, and 1 with no value). Over amorphous materials of all sorts, they were 1% high and 2% for 50 bond lengths, and 1% high and 13% for 53 coordination numbers. No formation energy or thermal conductivity was compared.", "properties": {"density": {"bar": "met", "least_change_taken_as_resolved": "12%"}, "Young's modulus": {"bar": "missed, with an error in a change of 21% (23% among films), against a bar of 11% and 64% for predicting no change", "least_change_taken_as_resolved": "26%"}, "refractive index": {"bar": "missed, with an error in a change of 4.1% among films, against a bar of 3.5% and 19% for predicting no change", "least_change_taken_as_resolved": "7%"}, "dielectric constant κ": {"bar": "missed, with an error in a change of 37% (45% among films), against a bar of 15% and 90% for predicting no change", "least_change_taken_as_resolved": "57%"}, "Tauc gap": {"bar": "missed, with an error in a change of 23%, against a bar of 9% and 39% for predicting no change", "least_change_taken_as_resolved": "26%"}, "mean bond length": {"bar": "missed, with an error in a change of 2.7% among films, against a bar of 2% and 22% for predicting no change", "least_change_taken_as_resolved": "4%"}, "mean coordination number": {"bar": "missed, with an error in a change of 13% (15% among films), against a bar of 10% and 69% for predicting no change", "least_change_taken_as_resolved": "17%"}}}, "atoms_in_the_cell": {"Hf": 33, "Mg": 8, "N": 24, "O": 38}, "density_g_per_cm3": 9.023, "youngs_modulus_gpa": 160.136, "mean_coordination": 5.732, "mean_bond_length_angstrom": 2.12, "formation_energy_ev_per_atom": -2.794, "static_dielectric_constant": 21.522, "refractive_index": 2.332, "tauc_gap_ev": 3.498, "bulk_modulus_gpa": 143.176, "shear_modulus_gpa": 60.954, "electronic_dielectric_constant": 5.145, "hse06_gap_between_levels_at_gamma_ev": 3.62, "failures": [], "structure_from_the_learned_potential": {"cubic_cell_side_angstrom": 10.894, "positions_angstrom": {"Hf": [[9.72, 9.437, 10.336], [0.617, 7.303, 4.981], [10.563, 6.894, 1.9], [5.649, 0.092, 5.206], [5.622, 2.594, 3.466], [7.239, 9.5, 7.761], [2.931, 2.212, 0.735], [5.766, 7.558, 2.821], [5.038, 6.869, 8.676], [2.077, 9.589, 0.413], [7.528, 10.803, 1.953], [5.448, 3.634, 6.366], [7.063, 1.253, 9.941], [2.197, 5.71, 10.679], [2.68, 7.324, 2.481], [10.534, 4.016, 6.423], [1.556, 8.143, 8.322], [2.187, 2.243, 4.354], [7.475, 4.466, 9.001], [10.282, 1.561, 0.446], [6.628, 6.599, 6.087], [0.085, 10.16, 3.215], [7.802, 1.557, 6.761], [3.857, 10.722, 8.404], [8.353, 3.963, 1.085], [9.446, 6.969, 7.77], [3.519, 10.196, 3.241], [8.234, 4.962, 3.995], [2.16, 2.378, 8.668], [2.616, 5.051, 7.357], [5.352, 9.452, 0.206], [8.355, 8.906, 4.508], [5.147, 4.571, 0.72]], "Mg": [[2.913, 5.211, 4.419], [3.783, 8.004, 5.636], [0.2, 4.175, 2.63], [7.614, 7.166, 0.303], [10.445, 4.694, 9.645], [4.819, 3.099, 9.246], [9.74, 1.795, 4.18], [1.911, 10.576, 5.866]], "N": [[7.144, 3.711, 2.809], [7.56, 10.408, 5.87], [7.256, 7.104, 4.133], [6.66, 2.734, 8.105], [1.194, 6.103, 3.335], [9.27, 5.437, 2.267], [3.73, 1.344, 9.785], [2.023, 8.991, 3.994], [9.011, 10.747, 3.404], [0.732, 0.805, 4.442], [2.95, 6.572, 8.849], [4.003, 8.812, 1.683], [3.637, 0.833, 4.605], [3.234, 3.938, 10.515], [8.68, 0.273, 0.129], [6.362, 2.074, 5.342], [10.162, 8.237, 3.7], [6.86, 8.95, 1.706], [8.677, 8.564, 8.924], [3.711, 3.364, 7.579], [1.445, 7.716, 0.868], [0.991, 4.046, 8.138], [7.174, 4.724, 5.8], [6.674, 3.237, 10.797]], "O": [[4.157, 6.707, 3.877], [4.79, 5.782, 6.756], [1.814, 2.914, 2.512], [5.941, 10.323, 9.258], [2.79, 0.284, 1.595], [0.188, 8.285, 6.851], [0.166, 6.725, 9.002], [6.02, 0.468, 0.605], [8.268, 7.972, 6.359], [9.919, 3.804, 4.381], [0.791, 9.551, 9.609], [2.335, 6.565, 5.946], [9.779, 2.611, 2.006], [5.194, 0.263, 7.082], [3.556, 5.923, 1.265], [5.013, 9.164, 4.371], [9.34, 2.978, 10.254], [1.616, 3.905, 5.49], [5.509, 5.109, 9.559], [2.149, 0.772, 7.521], [9.593, 2.203, 6.309], [9.37, 8.056, 0.761], [8.146, 0.404, 8.371], [5.984, 0.589, 3.139], [9.289, 4.791, 7.989], [4.24, 3.714, 4.58], [0.451, 5.082, 0.538], [5.569, 8.242, 7.19], [2.853, 9.191, 7.074], [8.45, 5.463, 10.51], [6.241, 6.119, 1.476], [1.153, 1.924, 10.503], [5.966, 7.785, 10.174], [3.488, 9.255, 9.842], [0.27, 10.503, 1.18], [7.226, 6.332, 8.084], [10.229, 5.998, 5.913], [4.493, 2.967, 1.806]]}}, "structure_relaxed_by_dft": {"cubic_cell_side_angstrom": 10.896, "positions_angstrom": {"Hf": [[9.736, 9.442, 10.336], [0.623, 7.311, 4.995], [10.544, 6.916, 1.923], [5.657, 0.1, 5.205], [5.647, 2.605, 3.453], [7.237, 9.497, 7.755], [2.941, 2.209, 0.753], [5.768, 7.543, 2.823], [5.04, 6.882, 8.69], [2.076, 9.583, 0.399], [7.535, 10.817, 1.95], [5.44, 3.62, 6.37], [7.044, 1.245, 9.935], [2.161, 5.7, 10.662], [2.683, 7.304, 2.463], [10.536, 4.032, 6.434], [1.557, 8.139, 8.326], [2.209, 2.265, 4.378], [7.479, 4.474, 8.996], [10.284, 1.571, 0.435], [6.612, 6.586, 6.09], [0.085, 10.183, 3.213], [7.809, 1.556, 6.762], [3.869, 10.716, 8.401], [8.359, 3.971, 1.075], [9.441, 6.98, 7.779], [3.528, 10.201, 3.243], [8.266, 4.957, 4.009], [2.16, 2.381, 8.693], [2.623, 5.046, 7.351], [5.35, 9.46, 0.215], [8.357, 8.89, 4.513], [5.123, 4.583, 0.686]], "Mg": [[2.903, 5.216, 4.416], [3.776, 8.029, 5.635], [0.213, 4.191, 2.614], [7.611, 7.165, 0.323], [10.429, 4.702, 9.656], [4.83, 3.093, 9.238], [9.759, 1.806, 4.19], [1.935, 10.608, 5.865]], "N": [[7.193, 3.688, 2.825], [7.579, 10.408, 5.865], [7.255, 7.104, 4.137], [6.647, 2.732, 8.101], [1.188, 6.106, 3.337], [9.254, 5.452, 2.265], [3.747, 1.334, 9.79], [2.028, 8.989, 3.999], [9.015, 10.761, 3.408], [0.742, 0.824, 4.434], [2.952, 6.567, 8.849], [3.977, 8.807, 1.676], [3.633, 0.816, 4.638], [3.231, 3.932, 10.494], [8.675, 0.277, 0.121], [6.364, 2.072, 5.34], [10.168, 8.257, 3.707], [6.848, 8.957, 1.713], [8.688, 8.571, 8.92], [3.712, 3.354, 7.575], [1.425, 7.711, 0.849], [0.996, 4.06, 8.164], [7.197, 4.718, 5.819], [6.669, 3.24, 10.8]], "O": [[4.159, 6.701, 3.871], [4.791, 5.754, 6.763], [1.833, 2.921, 2.529], [5.938, 10.314, 9.272], [2.779, 0.281, 1.59], [0.173, 8.261, 6.863], [0.168, 6.725, 9.027], [6.026, 0.471, 0.612], [8.251, 7.968, 6.369], [9.956, 3.806, 4.378], [0.797, 9.557, 9.599], [2.351, 6.573, 5.94], [9.8, 2.612, 2.0], [5.242, 0.236, 7.094], [3.547, 5.924, 1.234], [5.02, 9.168, 4.35], [9.337, 2.982, 10.248], [1.62, 3.928, 5.517], [5.504, 5.102, 9.542], [2.167, 0.776, 7.54], [9.598, 2.221, 6.314], [9.358, 8.069, 0.763], [8.128, 0.399, 8.37], [5.983, 0.603, 3.136], [9.294, 4.798, 7.991], [4.221, 3.696, 4.573], [0.437, 5.046, 0.55], [5.547, 8.237, 7.19], [2.838, 9.197, 7.067], [8.453, 5.472, 10.5], [6.243, 6.105, 1.476], [1.163, 1.92, 10.518], [5.963, 7.783, 10.193], [3.487, 9.252, 9.836], [0.257, 10.507, 1.17], [7.216, 6.346, 8.095], [10.214, 5.994, 5.9], [4.502, 2.985, 1.802]]}}, "run_times": ["melt and quench on the learned potential PET-MAD-S 1.6 (with VASP's single points, to correct its pressure), 6 runs (100 to 103 atoms): 3,962 to 7,340 s each on 4 vCPUs (Intel Xeon).", "r²SCAN+rVV10 relaxation in VASP, 6 runs (100 to 103 atoms): 285 to 1,049 s each on 16 vCPUs (AMD EPYC, Intel Xeon).", "r²SCAN response to a field in VASP, 4 runs (101 to 103 atoms): 1,075 to 1,801 s each on 16 vCPUs (AMD EPYC, Intel Xeon).", "r²SCAN+rVV10 force constants in VASP, 4 runs (101 to 103 atoms): 557 to 1,037 s each on 16 vCPUs (AMD EPYC).", "r²SCAN+rVV10 elastic constants in VASP, 6 runs (100 to 103 atoms): 835 to 1,516 s each on 16 vCPUs (AMD EPYC, Intel Xeon).", "HSE06 levels in VASP, 4 runs (101 to 103 atoms): 143 to 312 s each on 16 vCPUs (AMD EPYC, Intel Xeon).", "r²SCAN optical spectrum in VASP, 4 runs (101 to 103 atoms): 625 to 980 s each on 16 vCPUs (AMD EPYC)."]}